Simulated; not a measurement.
{"formula": "YBiWO6", "space_group": "P-31c", "property": "refractive index and optical absorption", "method": {"name": "r²SCAN with spin–orbit coupling, by independent particles, with the shift that would give HSE06's gap without the coupling, and without excitons, local fields or phonons", "program": "dft", "known_error": "In our tests it missed 15 measured gaps of compounds of Tl, Pb or Bi by 0.4 eV on average, mostly too low, and eight refractive indices were 4% too high."}, "notes": ["Each transition is smeared by 0.1 eV, which limits how well an onset is placed.", "The onsets share the error of HSE06's gap. In our tests on 25 oxides of early transition metals to which it gave 2 to 4 eV, HSE06 missed the measured gap, mostly an edge of absorption, by 0.4 eV on average, and was usually too wide.", "The remaining notes are on the crystal's structure and ground state.", "The gap in r²SCAN is typically 20 to 30% too narrow, by our tests.", "With spin–orbit coupling a gap in r²SCAN is usually too narrow, so it needn't be nearer the real one than the gap without."], "caution": "Some of these results are doubtful; see the notes after them.", "structure": {"cell": {"a": 5.549, "c": 9.505}, "sites": [["Y", "2c", "1/3", "2/3", 0.25], ["Bi", "2b", 0, 0, 0], ["W", "2d", "2/3", "1/3", 0.25], ["O", "12i", 0.0432, 0.3802, 0.6372]], "relaxed_in": "r²SCAN", "starting_structure": "a calculated one from the Alexandria database"}, "values": {"refractive_index_at_long_wavelengths": 2.37, "electronic_permittivity": 5.63, "refractive_index_at_589_nm": 2.52, "refractive_index_at_589_nm_by_polarisation": {"across c": 2.54, "along c": 2.49}, "birefringence_at_long_wavelengths": 0.06, "birefringence_at_589_nm": 0.047, "abbe_number": null, "onset_of_direct_absorption_at_1_per_μm_eV": 3.04, "onset_above_band_gap_eV": 0.7, "onset_of_direct_absorption_at_10_per_μm_eV": 3.46, "direct_absorption_at_589_nm_per_μm": 0, "efficiency_of_an_ideal_solar_cell_0.5_μm_thick_by_direct_absorption_percent": 3.4}, "ground_state": {"method": "r²SCAN", "program": "dft", "energy_above_hull_meV_per_atom": 118, "magnetic_order": "none"}, "notes_on_the_results": {"notes": ["Every transition is moved up by 0.73 eV, which without the coupling would make the least direct gap 3.29 eV, as in HSE06. The coupling narrows r²SCAN's least direct gap by 0.39 eV, to 2.16 eV, which the shift makes 2.89 eV. It narrows r²SCAN's band gap by 0.25 eV, and the same change turns the 2.60 eV in HSE06 into 2.35 eV.", "Some polarisation reaches 1 per μm at 3.01 eV, and at 3.12 eV all of them do, a spread of 0.11 eV. By axis, it is first reached at 3.01 eV across c and 3.12 eV along c.", "Up to 10 eV, the mean ε₂, smoothed by 0.1 eV, has peaks of 7.3 at 5.0 eV and 4.8 at 8.0 eV.", "The mean index rises by 0.1385 from 656 to 486 nm, for an Abbe number of 11.0, which doesn't count, since with phonons the crystal would absorb some of that light across its indirect gap.", "Sunlight (AM1.5G) offers 8.3 mA/cm² above the band gap of 2.35 eV, of which a film 500 nm thick on a mirror, with no reflection at its front, absorbs 1.9 by direct transitions. With only the radiative loss of a perfect absorber with that gap, a film's efficiency would be 3.4%. With so indirect a gap a real film also absorbs with a phonon's help, as silicon does, and could be far more efficient.", "Without the coupling, by the same functional and shift, absorption would reach 1 per μm at 3.34 eV, which is 0.74 eV above its band gap of 2.60 eV; the spread between polarisations would be 0.11 eV; the index at 589 nm would be 2.45; the Abbe number would be 14.0; a film's efficiency would be 1.5%."]}, "run_times": {"this_property": ["r²SCAN single point (18 atoms, 48 k-points): 7 s on 4 vCPUs (AMD EPYC).", "HSE06 single point with band energies (18 atoms, 48 k-points, bands at 1 k-point): 21 s on 16 vCPUs (AMD EPYC).", "r²SCAN+SOC single point with band energies (18 atoms, 48 k-points, with a search for the band edges over many further k-points): 11 s on 16 vCPUs (AMD EPYC).", "r²SCAN+SOC single point with independent-particle optics (18 atoms, 75 k-points, 4,800-point k-mesh for the optics, 302 bands): 19 min on 16 vCPUs (AMD EPYC).", "r²SCAN single point with independent-particle optics (18 atoms, 75 k-points, 4,800-point k-mesh for the optics, 151 bands): 76 s on 16 vCPUs (AMD EPYC).", "r²SCAN single point with independent-particle optics (18 atoms, 75 k-points, 151 bands, k·p interpolation between the k-points): 44 s on 4 vCPUs (AMD EPYC).", "Together these used 5.5 vCPU-hours."]}}